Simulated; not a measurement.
{"title": "The binding of O–S pairs in Ru", "host": {"structure": "hexagonal close-packed", "space_group": "P6_3/mmc (194)", "sites_in_the_supercell": 96, "its_shortest_side_Å": 10.8}, "method": "Plane-wave PAW DFT in VASP 6.6.1, at 0 K and with no zero-point energy, in one periodic supercell of the ideal crystal. The learned potential PET-MAD proposed starts, and r²SCAN relaxed them. PBEsol and RPBE are single points on those structures, scaled to each one's own volume, and might themselves prefer others. All three share r²SCAN's corrections for a denser k-mesh and for elastic images. Relaxations were at a fixed lattice, at 420 eV on a 3×3×2 shifted mesh. The pairs' began shaken, and any symmetry that they nearly ended with was then made exact. The guests' values are from final single points at 500 eV, on a 4×4×4 shifted mesh, with Gaussian smearing of 0.2 eV extrapolated to none. The denser mesh is 6×6×6 shifted, with r²SCAN's density held, so VASP warns of its stress and forces, which aren't used. The ratios of the host's axes are r²SCAN's in our DFT code, another code. The potential relaxed 55 placings of the pair, and r²SCAN 5 of those: the nearest few, and the potential's lowest. So a lower form, or a bound one further apart, can have been missed. Of the forms that the potential's lowest led to, 1 lay over 0.12 eV above r²SCAN's lowest at the relaxations' settings, and went no further. Sites are compared without the correction for images, with a replaced atom going to the bulk. No run with a guest had spin.", "definitions": "A binding energy is the total energy of the two lone guests' cells, less that of the pair's cell and the perfect one, so it's positive where they attract. It's corrected for each cell's elastic energy with its periodic images, by point dipoles in an anisotropic continuum, from r²SCAN's stresses and stiffness in all three methods. Each guest is on the site that r²SCAN found lowest for it alone, of those listed as tried, and may shift in a pair. Only the lowest place of each sort is given, and another, such as a second kind of void, can lie within 0.03 eV. The host lacks only the atoms that the guests replace. No further vacancy, antisite or third guest takes part, and nothing precipitates, though any of those may lie far lower. Spins are collinear, with no spin–orbit coupling. A relaxation volume is that by which the free crystal would swell, and a moment is that in the atom's own sphere. A guest's neighbours are the host's atoms up to 0.35 Å beyond its nearest. A lone guest's offset of under 0.1 Å from its site may only be left from a shaken start.", "lab_check": "Pairs of a substitutional and an interstitial guest missed our mark against measurements. For O with Ti, V and Ta in Nb, r²SCAN binds too weakly by 0.19, 0.14 and 0.24 eV (27, 25 and 80%), so its mean error is 37% of their mean binding, where the mark was 30%. The signs and the order are right. Those measurements (Lauf and Altstetter, Acta Metall. 27, 1979) rest on a model of trapping in alloys of a few per cent. No other host, and no interstitial but O, was checked.", "known_errors": "The cell's size is probably the largest error. Going from 108 to 256 atoms moved r²SCAN's binding energy of the closest pair by 0.004 eV (2%) for Al–Al in Cu and 0.005 (10%) for Cu–Cu in Al, but by 0.08 (48%) for Ti–O in Al, whose greatest fell by 0.06 (60%). So one of under about 0.1 eV may be the cell's, even where the methods agree. Relaxing at the coarser settings can leave 0.02 eV, which is 20% of a weak binding of 0.1 eV. In five cases, denser meshes moved r²SCAN's by up to 0.024 eV (at most 14% of a case's largest), and the other two methods', with the shared correction, by up to 0.04 (at most 42%). In two, a higher cutoff with harder datasets moved them by up to 0.008 eV (5%). Those tests moved a lone guest's relaxation volume by up to 1.3 Å³ (20%). A harder search with the same potential, from another seed, found no lower pair in 6 of 6 cases. All these tests were in Al or Cu, but for one of the self-consistent mesh in Mo. Halving the smearing moves a binding energy by 0.005 eV on average (5% of a weak one), and by up to 0.025. No second code has repeated these values.", "host's_volume_per_atom_Å³": {"r²SCAN": 13.56, "PBEsol": 13.33, "RPBE": 13.97}, "lone_guests_in_r²SCAN": {"O": {"site": "between the sites", "other_sites_tried_eV_above_it": {"off-centre in a vacancy of Ru": 0.26}, "neighbours_Å": "1 Ru at 1.88, 3 Ru at 1.91", "Bader_charge": -0.96, "relaxation_volume_Å³": 11.0, "principal_elastic_dipoles_eV": [19.2, 19.2, 32.4]}, "S": {"site": "in place of Ru", "other_sites_tried_eV_above_it": {"between the sites": 2.09}, "neighbours_Å": "2 Ru at 2.36, 4 Ru at 2.54", "off_its_site_Å": 0.48, "Bader_charge": -0.54, "relaxation_volume_Å³": 1.4, "principal_elastic_dipoles_eV": [1.6, 1.9, 5.2]}}, "pairs": [{"distance_Å": 2.07, "binding_energy_eV": {"r²SCAN": 1.249, "PBEsol": 1.344, "RPBE": 1.266}, "of_which_the_corrections_eV": {"for_images": -0.007, "to_the_densest_mesh": -0.028}, "r²SCAN": {"shared_neighbours": 0, "change_in_relaxation_volume_Å³": -1.8, "host's_largest_move_Å": 0.18, "O": {"neighbours_Å": "1 Ru at 1.90, 2 Ru at 1.94", "Bader_charge": -0.9}, "S": {"neighbours_Å": "2 Ru at 2.18, 1 Ru at 2.34", "off_its_site_Å": 0.8, "Bader_charge": -0.31}}}, {"distance_Å": 2.11, "binding_energy_eV": {"r²SCAN": 1.213, "PBEsol": 1.326, "RPBE": 1.217}, "of_which_the_corrections_eV": {"for_images": -0.007, "to_the_densest_mesh": -0.043}, "r²SCAN": {"shared_neighbours": 0, "change_in_relaxation_volume_Å³": -2.2, "host's_largest_move_Å": 0.21, "O": {"neighbours_Å": "2 Ru at 1.92, 1 Ru at 1.94", "Bader_charge": -0.91}, "S": {"neighbours_Å": "2 Ru at 2.22, 2 Ru at 2.43", "off_its_site_Å": 0.74, "Bader_charge": -0.35}}}, {"distance_Å": 3.34, "binding_energy_eV": {"r²SCAN": 0.348, "PBEsol": 0.308, "RPBE": 0.328}, "of_which_the_corrections_eV": {"for_images": 0.013, "to_the_densest_mesh": -0.017}, "r²SCAN": {"shared_neighbours": 0, "change_in_relaxation_volume_Å³": 0.3, "host's_largest_move_Å": 0.41, "O": {"neighbours_Å": "1 Ru at 1.87, 2 Ru at 1.91, 1 Ru at 1.94", "Bader_charge": -0.97}, "S": {"neighbours_Å": "1 Ru at 2.31, 1 Ru at 2.41, 1 Ru at 2.44, 1 Ru at 2.55, 1 Ru at 2.56, 1 Ru at 2.65", "off_its_site_Å": 0.51, "Bader_charge": -0.55}}}, {"distance_Å": 4.13, "binding_energy_eV": {"r²SCAN": 0.77, "PBEsol": 0.777, "RPBE": 0.692}, "of_which_the_corrections_eV": {"for_images": 0.004, "to_the_densest_mesh": -0.021}, "r²SCAN": {"shared_neighbours": 1, "change_in_relaxation_volume_Å³": -1.9, "host's_largest_move_Å": 0.81, "O": {"neighbours_Å": "3 Ru at 1.95, 1 Ru at 1.96", "Bader_charge": -0.96}, "S": {"neighbours_Å": "1 Ru at 2.32, 2 Ru at 2.33, 2 Ru at 2.41", "off_its_site_Å": 0.49, "Bader_charge": -0.54}}}], "greatest_binding_energy_of_these_eV": {"r²SCAN": 1.249, "PBEsol": 1.344, "RPBE": 1.266}, "the_methods'_agreement": {"the_closest_form": "attracts in r²SCAN, PBEsol and RPBE", "each_method's_lowest_form": "attracts in r²SCAN, PBEsol and RPBE", "methods_that_prefer_another_form_than_r²SCAN's_by_over_0.02_eV": "none"}, "pairing_constant": {"about": "The number of pairs over the product of the lone guests' numbers, all three counted per host atom, in a dilute solution at equilibrium. It's summed over the listed forms that bind, each by its number of orientations, and has no vibrational or magnetic entropy, so it's good only to an order of magnitude at best. It's less sure where a lone guest rattles on its site, as F does in Cu, whose 24 orientations could as well count as one. The guests may not move fast enough to reach it.", "log10_at_100_°C": {"r²SCAN": 17.0, "PBEsol": 18.3, "RPBE": 17.2}, "log10_at_400_°C": {"r²SCAN": 9.5, "PBEsol": 10.3, "RPBE": 9.6}}, "atoms_near_r²SCAN's_lowest_pair_Å": "O 0.00 0.00 0.00; S 0.00 0.39 2.03; Ru 0.00 -1.66 -0.92; Ru -1.46 0.89 -0.91; Ru 1.46 0.89 -0.91; Ru -1.47 0.92 3.55; Ru 1.47 0.92 3.55; Ru 0.00 -1.50 3.41; Ru -1.38 2.43 1.31; Ru 1.38 2.43 1.31; Ru 2.77 0.05 1.31; Ru -2.77 0.05 1.31; Ru 0.00 0.06 -2.99; Ru 1.40 -2.34 1.30; Ru -1.40 -2.34 1.30; Ru 0.00 3.21 3.45; Ru 2.72 -1.51 -0.83; Ru -2.72 -1.51 -0.83; Ru 0.00 3.19 -0.83", "doubts": ["Some of these results are doubtful; see the notes after them."], "notes_on_the_results": {"doubts": ["r²SCAN's binding energy is still +0.77 eV in the farthest form, so further shells, and the guests' periodic images, may matter too."]}, "run_times": ["a reference's energy against its size, by r²SCAN in VASP (2 atoms): 155 s on 32 vCPUs (AMD EPYC).", "a reference's energy against its size, by PBEsol in VASP (2 atoms): 89 s on 32 vCPUs (AMD EPYC).", "a reference's energy against its size, by RPBE in VASP (2 atoms): 108 s on 32 vCPUs (AMD EPYC).", "a relaxation by r²SCAN at the quick settings, in VASP, 15 runs (96 to 97 atoms): 1,445 to 9,997 s each on 32 vCPUs (AMD EPYC, Intel Xeon).", "the strained host, for its stiffness, by r²SCAN in VASP, 6 runs (2 atoms): 556 to 1,048 s each on 32 vCPUs (AMD EPYC).", "tests of the perfect cell for a distortion and a moment, by r²SCAN in VASP (96 atoms): 9,716 s on 32 vCPUs (AMD EPYC).", "a single point by r²SCAN at the final settings, and on a denser mesh with its density held, in VASP, 9 runs (96 to 97 atoms): 3,997 to 24,619 s each on 32 vCPUs (AMD EPYC, Intel Xeon).", "a search with the learned potential PET-MAD, 9 runs: 31 to 282 s each on 8 vCPUs (AMD EPYC, Intel Xeon).", "a single point by PBEsol at the final settings, in VASP, 7 runs (96 to 97 atoms): 826 to 5,303 s each on 32 vCPUs (AMD EPYC, Intel Xeon).", "a single point by RPBE at the final settings, in VASP, 7 runs (96 to 97 atoms): 623 to 5,771 s each on 32 vCPUs (AMD EPYC, Intel Xeon)."]}